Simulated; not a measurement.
{"material": "Tm on InP(001)", "family": "semiconductors under one contact", "design": {"semiconductor": "InP", "face": "(001)", "contact": "Tm"}, "name": "Tm on InP(001)", "semiconductor": "InP", "semiconductor_face": "(001)", "contact": "Tm", "contact_structure": "hcp", "contact_space_group": "P6_3/mmc", "spin": "none, so any magnetic order is left out", "terminating_element": null, "segregated_element": null, "method": "Periodic cells of alternating semiconductor and contact, each with two interfaces and its own orientation of the contact, which takes the strain. The learned potential PET-MAD chose each cell's endings and arrangement. Our DFT code then relaxed all but the semiconductor's middle in r²SCAN (PAW, 480 eV). A barrier joins r²SCAN's Fermi level to the bulk's HSE06 band edges through the electrostatic potential in that middle, with spin–orbit coupling in the valence edge. It and the interface energy are means of the cell's two interfaces. The interface energy is against the bulk semiconductor and the strained contact, whose strain energy is the learned potential's, at the chemical potentials given, which are in the middle of any range that is left free, and against the pure element for any added atoms. That with no reservoir has each cell at the potentials that favour it least, of those that the two crystals allow. A relaxation has settled once its forces are under 0.12 eV/Å and the next step promises under 0.03 eV, or once they are under 0.35 eV/Å and two steps have gained under 0.03 eV.", "check_against_measurements": {"summary": "The calculated electron barriers were compared with 84 published values, for cleanly laid metals and a few silicides on 16 semiconductors, and their difference between two semiconductors under one contact was 0.42 eV off (root mean square), or 0.38 eV without two partly finished cases. Diamond, SiC, GaN and ZnO were then set aside, as their barriers had been 0.6 to 1.2 eV off in separate checks of changing the contact, and on the other eleven it was 0.30 eV off, against 0.58 eV for predicting none, with barriers that were 0.16 eV too low on average, and nearly 0.4 eV on ZnS, ZnTe and CdTe. The difference between two contacts on one III–V crystal was worse than predicting none, and so was that between two nitrides or other such compounds on Si or Ge. On Ge, counting a later comparison, six of the seven contacts that were calculated under 0.35 eV measure 0.49 to 0.60. The ordered alloys, InAs, GaSb, AlSb, AlP, BP, BAs, BeTe, CdSe, the polar faces of CdS, compound contacts on any of these but Si and Ge, hole barriers, interface energies and the effect of changing the face are unchecked.", "properties": {"electron barrier": {"bar": "missed, with an error in a change of 0.42 eV, against a bar of 0.40 and 1.50 for predicting no change, once two partly finished cases are counted", "least_change_taken_as_resolved": "0.45 eV"}}, "failed": {"a barrier's change between two contacts on one III–V crystal": "an error in a change of 0.22 eV, against a bar of 0.40 and 0.17 for predicting no change", "a barrier's change between two nitrides or other such compounds on Si or Ge": "an error in a change of 0.36 eV, against a bar of 0.40 and 0.26 for predicting no change"}}, "known_limit": "Where our DFT code holds a lanthanide's 4f shell in the core, it uses pslibrary's PAW files with an added f projector. That projector was set by agreement with VASP, so a repeat in VASP isn't wholly independent.", "notes": ["the 4f electrons of Tm are held in the core, as for a trivalent atom", "every interface is clean and at 0 K; the search lets the outer 3 to 4 Å of each crystal mix, which for a reactive metal can take up most or all of the contact, as that may be only 11 Å thick", "the search is short and can miss the lowest arrangement, and the barriers have no image lowering or band bending", "the k-mesh is shifted to leave out the zone's centre, so states at a band's very edge aren't sampled; a negative barrier means that the Fermi level lies in the band, and its size is rough", "VASP supplied the band edges' small steps from the k-mesh to the true extrema, and the spin–orbit shift", "the learned potential was given Y in place of Tm"], "caution": "Some of these results are doubtful; see the notes after them.", "electron_barrier_eV": -0.25, "hole_barrier_eV": 1.59, "hse06_band_gap_eV": 1.34, "interface_energy_J_per_m2": -3.29, "interface_energy_with_no_reservoir_J_per_m2": -3.0, "values_are": "means over the cells", "cells_without_a_result": 0, "barrier_standard_error_eV": 0.14, "barrier_standard_error_is": "from the 0.14 eV by which such a contact's cells usually scatter", "chemical_potentials_against_the_elements_eV": {"In": -0.38, "P": -0.38, "Tm": 0.0}, "cells": [{"contact_face": "(0001)", "contact_strains_percent": [-0.5, -4.2], "area_angstrom2": 52.3, "formula": "In24P29Tm27", "electron_barrier_eV": -0.25, "hole_barrier_eV": 1.59, "interface_energy_J_per_m2": -3.29, "depth_of_the_deepest_atom_whose_bonding_differs_from_the_bulks_angstrom": 4.6, "k_mesh": [6, 4, 1], "largest_force_eV_per_angstrom": 0.076, "relaxation_settled": true, "thickest_mixed_layer_angstrom": 5.8, "contact_atoms": 27, "contact_atoms_over_3.6_angstrom_from_the_semiconductors": 5, "structure_from_the_learned_potential": {"lattice_angstrom": [[4.174, 4.174, 0.0], [-8.349, 4.174, 0.0], [1.661, -2.896, 39.932]], "species": ["Tm", "Tm", "Tm", "Tm", "Tm", "P", "P", "P", "Tm", "Tm", "Tm", "P", "Tm", "In", "Tm", "In", "In", "Tm", "P", "P", "P", "In", "In", "In", "P", "P", "P", "In", "In", "In", "P", "P", "P", "In", "In", "In", "P", "P", "P", "In", "In", "In", "P", "P", "P", "In", "In", "In", "P", "P", "P", "In", "In", "In", "P", "P", "P", "Tm", "Tm", "In", "Tm", "In", "P", "In", "Tm", "Tm", "Tm", "P", "P", "P", "Tm", "Tm", "Tm", "Tm", "Tm", "Tm", "Tm", "Tm", "Tm", "Tm"], "cartesian_positions_angstrom": [[-4.199, 5.757, -17.405], [1.674, 4.248, -17.131], [-7.542, 5.019, -17.032], [-0.882, 6.695, -16.909], [-1.566, 3.325, -16.763], [-5.431, 4.803, -15.082], [2.951, 5.004, -14.659], [-1.122, 4.973, -14.317], [-3.225, 6.963, -14.318], [0.844, 2.787, -14.104], [-3.45, 3.103, -13.693], [-3.986, 6.073, -11.868], [3.074, 4.39, -11.898], [-6.066, 4.458, -11.881], [-1.338, 5.387, -11.394], [-2.581, 2.447, -10.476], [0.51, 2.751, -11.036], [-4.335, 6.219, -9.208], [2.121, 4.208, -9.13], [-6.25, 4.068, -9.006], [-2.232, 4.352, -8.829], [-4.302, 3.916, -7.247], [4.224, 4.448, -7.39], [0.002, 4.171, -7.574], [-4.2, 6.278, -6.013], [0.007, 2.228, -5.901], [-4.16, 1.907, -5.862], [-2.087, 2.087, -4.428], [-2.087, 6.262, -4.428], [-6.262, 6.262, -4.428], [-2.087, 4.174, -2.952], [-6.262, 4.174, -2.952], [2.087, 4.174, -2.952], [4.174, 4.174, -1.476], [0.0, 4.174, -1.476], [-4.174, 4.174, -1.476], [0.0, 2.087, 0.0], [-4.174, 2.087, 0.0], [-4.174, 6.262, 0.0], [-2.087, 6.262, 1.476], [2.087, 2.087, 1.476], [-2.087, 2.087, 1.476], [-6.262, 4.174, 2.952], [2.087, 4.174, 2.952], [-2.087, 4.174, 2.952], [0.0, 4.174, 4.428], [-4.174, 4.174, 4.428], [0.0, 0.0, 4.428], [-4.248, 2.09, 5.924], [-4.166, 6.264, 5.89], [0.074, 2.079, 5.971], [2.252, 2.06, 7.478], [-2.115, 2.08, 7.258], [-2.19, 6.307, 7.441], [-6.244, 4.173, 9.057], [1.99, 4.204, 9.033], [-2.014, 4.169, 9.018], [-0.066, 2.064, 9.867], [-4.063, 2.184, 10.005], [-3.565, 5.659, 10.741], [2.555, 3.592, 11.714], [-6.174, 4.324, 11.874], [-1.969, 2.062, 11.901], [-1.105, 4.422, 12.136], [0.252, 1.857, 13.799], [-3.539, 6.12, 13.898], [-3.82, 2.335, 13.907], [2.601, 3.605, 14.598], [-1.447, 4.258, 14.831], [-6.058, 4.038, 14.846], [0.761, 3.907, 16.736], [0.063, 0.276, 16.825], [-1.651, 6.264, 16.92], [-5.184, 5.579, 16.953], [-2.445, 2.971, 17.136], [-1.036, 4.444, 19.9], [-1.901, 0.916, 19.861], [-3.6, 6.886, 19.929], [-4.477, 3.598, 19.853], [1.291, 1.886, 19.929]]}, "structure_relaxed_in_r2scan": {"lattice_angstrom": [[4.174, 4.174, 0.0], [-8.349, 4.174, 0.0], [1.691, -2.923, 39.28]], "species": ["Tm", "Tm", "Tm", "Tm", "Tm", "P", "P", "P", "Tm", "Tm", "Tm", "P", "Tm", "In", "Tm", "In", "In", "Tm", "P", "P", "P", "In", "In", "In", "P", "P", "P", "In", "In", "In", "P", "P", "P", "In", "In", "In", "P", "P", "P", "In", "In", "In", "P", "P", "P", "In", "In", "In", "P", "P", "P", "In", "In", "In", "P", "P", "P", "Tm", "Tm", "In", "Tm", "In", "P", "In", "Tm", "Tm", "Tm", "P", "P", "P", "Tm", "Tm", "Tm", "Tm", "Tm", "Tm", "Tm", "Tm", "Tm", "Tm"], "cartesian_positions_angstrom": [[-4.273, 5.825, -17.232], [1.557, 4.348, -16.847], [-7.59, 5.041, -16.864], [-0.955, 6.731, -16.777], [-1.628, 3.359, -16.653], [-5.488, 4.794, -14.955], [2.983, 4.922, -14.489], [-1.149, 4.969, -14.303], [-3.235, 6.978, -14.181], [0.847, 2.69, -14.029], [-3.525, 3.12, -13.731], [-4.025, 6.157, -11.776], [2.941, 4.341, -11.792], [-6.08, 4.401, -11.71], [-1.423, 5.266, -11.49], [-2.812, 2.418, -10.519], [0.4, 2.669, -11.0], [-4.239, 6.258, -9.164], [2.13, 4.186, -9.1], [-6.232, 4.131, -8.952], [-2.221, 4.328, -8.888], [-4.255, 3.935, -7.25], [4.194, 4.475, -7.374], [0.007, 4.165, -7.62], [-4.18, 6.286, -5.987], [-0.001, 2.26, -5.871], [-4.161, 1.904, -5.865], [-2.087, 2.087, -4.428], [-2.087, 6.262, -4.428], [-6.262, 6.262, -4.428], [-2.087, 4.174, -2.952], [-6.262, 4.174, -2.952], [2.087, 4.174, -2.952], [4.174, 4.174, -1.476], [0.0, 4.174, -1.476], [-4.174, 4.174, -1.476], [0.0, 2.087, 0.0], [-4.174, 2.087, 0.0], [-4.174, 6.262, 0.0], [-2.087, 6.262, 1.476], [2.087, 2.087, 1.476], [-2.087, 2.087, 1.476], [-6.262, 4.174, 2.952], [2.087, 4.174, 2.952], [-2.087, 4.174, 2.952], [0.0, 4.174, 4.428], [-4.174, 4.174, 4.428], [0.0, 0.0, 4.428], [-4.269, 2.085, 5.93], [-4.131, 6.268, 5.898], [0.104, 2.067, 5.948], [2.273, 2.132, 7.505], [-2.1, 2.059, 7.237], [-2.191, 6.273, 7.553], [-6.117, 4.242, 9.108], [1.988, 4.242, 9.057], [-1.985, 4.037, 8.978], [-0.1, 2.097, 9.898], [-3.987, 2.364, 10.053], [-3.808, 5.819, 10.43], [2.457, 3.676, 11.717], [-6.323, 4.444, 11.856], [-2.002, 2.108, 11.904], [-1.155, 4.522, 11.961], [0.146, 1.924, 13.732], [-3.524, 6.241, 13.689], [-3.94, 2.454, 13.782], [2.621, 3.558, 14.504], [-1.522, 4.361, 14.701], [-6.155, 4.07, 14.746], [0.725, 3.979, 16.491], [0.02, 0.317, 16.65], [-1.659, 6.318, 16.741], [-5.228, 5.629, 16.74], [-2.416, 2.946, 16.905], [-1.068, 4.438, 19.569], [-1.975, 0.833, 19.526], [-3.652, 6.823, 19.63], [-4.548, 3.581, 19.537], [1.194, 1.823, 19.619]]}}], "notes_on_the_results": {"notes": ["in cell 1 the two interfaces together are rich in the semiconductor's anions, as the search could choose among a face's endings and add atoms; a real contact with fewer to draw on could have another barrier", "at electron barriers under 0.09 eV the Fermi level is inside r²SCAN's own conduction band, whose electrons may hold the barrier up", "in its cell the two crystals have mixed, so the interface isn't abrupt: the barrier there is that of the mixed layer found, and not of the contact's own crystal and face, and the interface energy includes the heat of that reaction, as far as this thin cell and short search let it go", "the search could add or remove atoms at the chemical potentials given, as if from a reservoir, and the interface energy includes what that gained; had the two crystals been their only source, with pure elements left over, the same cells would give −3.00 J/m², or less if those elements reacted in turn", "the learned potential has this contact's own cell up to 4% from r²SCAN's, so its choice of cells, and the strain energy that the interface energy rests on, are less sure"]}, "run_times": ["structure search with the learned potential PET-MAD (80 atoms): 577 s on 16 vCPUs (AMD EPYC).", "r²SCAN relaxation in our DFT code (80 atoms): 135 s on 16 vCPUs (AMD EPYC).", "r²SCAN single point in our DFT code (80 atoms): 450 s on 16 vCPUs (AMD EPYC)."]}